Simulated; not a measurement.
{"fragment": "CH3CH", "formula": "C2H4", "face": "C54-TiSi₂(111)", "about": "Part of a network of reactions for the thermal atomic layer deposition of TiSi2 on itself. The slab was cut from the crystal at rev-vdW-DF2's lattice (a = 4.805, b = 8.267, c = 8.541 Å), and is 6.9 Å thick, with its lowest 42% of atoms held and Si outermost. In rev-vdW-DF2 it had the lowest surface energy of 26 endings of 9 low-index faces that aren't polar, each in its smallest cell, at chemical potentials midway between those of the film's equilibria with its two neighbouring solids. In rev-vdW-DF2's tests of this slab with Cl, CO and an adatom, a finer k-mesh than the energies' moved an energy of adsorption by up to 0.01 eV (1.1%), a wider cell (where the site was the same) by 0.006 eV (0.5%), and more held layers by 0.04 eV (3.5%), where the percentages are of those energies' mean size. The film is taken to be this form of the crystal, though it may grow in another, or be amorphous.", "method": "Plane-wave PAW DFT. rev-vdW-DF2 made the structures and vibrations, from starts that learned potentials proposed, and r²SCAN+rVV10, optB88-vdW and RPBE are single points on those structures. optB88-vdW is close kin to rev-vdW-DF2, so their agreement shows little, and RPBE has no dispersion, so it binds large fragments too weakly. A star marks what is adsorbed. Each fragment is alone in its cell on a clean face, where a film that grows is crowded and rough. Energies are electronic, with no zero-point energy unless they say so. The slab is Ti24Si48, with its lowest 30 atoms held, in a cell of 1.36 nm² by 22.5 Å, with a dipole correction. Its k-mesh is 2×2 shifted for structures and 3×3 for energies, which are extrapolated from a Gaussian smearing of 0.2 eV. Each energy had a search for lower electronic states. rev-vdW-DF2's also tested for a magnet, and the other methods have spin only where it found one. Free molecules and solids were relaxed in rev-vdW-DF2 too, in cells and meshes of their own, and each method has one cutoff for them and the slab. Atoms count as bonded within 1.22 times the sum of their covalent radii plus 0.1 Å, and hollows of different stacking aren't told apart. Wavenumbers are with the slab held still, so by the reduced mass the stretch of a bond to one of its atoms is too low, by up to about half where that atom is much the lighter.", "search": "The learned potential PET-MAD relaxed 40 starts, which were made by docking it at random sites. It then tried 16 changes to the lowest. Another learned potential relaxed 96 more starts. DFT relaxed 4 of the proposed structures.", "known_errors": ["Against 9 binding energies of H, O and small molecules on Ru, Rh and Ir, derived from measurements, the mean absolute error was 0.33 eV (29% of the mean size) in rev-vdW-DF2, 0.49 (43%) in r²SCAN+rVV10, 0.33 (29%) in optB88-vdW and 0.29 (25%) in RPBE. In rev-vdW-DF2, all of them were too strong. RPBE's error is mostly that of NH₃ and two alkanes, which it binds too weakly or not at all. In rev-vdW-DF2, 7 differences between them of over 0.2 eV (0.61 on average) were 25% off, and 100% had the right sign. So rev-vdW-DF2 missed our pass mark (0.2 eV and 25%, with differences under 50% off and 85% right in sign). Trends between faces are barely tested. No measured case had a halogen, a precursor or a large ligand, or was on Mo or a compound.", "A random 75 early fragments were searched again, about three times as hard and from another seed. In rev-vdW-DF2 that found a state over 0.1 eV lower (3% of a mean formation energy) in 6 of them, by at most 0.8 eV. The larger ones among them had had about 50 to 65 starts on PET-MAD, where later ones have 112."], "formation_energy_eV": {"reaction": "2 CH4(g) → CH3CH* + 2 H2(g)", "rev-vdW-DF2": 1.49, "r²SCAN+rVV10": 1.68, "optB88-vdW": 1.49, "RPBE": 2.21, "range": "0.72 eV, 42% of their mean size (0.19 eV without RPBE)", "signs": "agree"}, "in_rev-vdW-DF2": {"bonded": "C to 2 Si and 1 Ti; H to 1 Ti", "bonds_to_the_slab_Å": {"C1–Si(s)": [1.89, 1.97], "C1–Ti(s)": [2.42], "H2–Ti(s)": [2.02]}, "own_bonds_Å": {"C1–H2": 1.14, "C1–C3": 1.53, "C3–H4": 1.1, "C3–H5": 1.1, "C3–H6": 1.1}, "bader_charge_e": -1.3, "bader_charges_e": {"C1": -1.34, "H2": -0.04, "C3": 0.05, "H4": 0.01, "H5": 0.01, "H6": 0.01}, "work_function_eV": {"clean": 4.68, "with_it": 4.42}, "d_band_centre_of_the_bonded_atoms_when_clean_eV": 1.13, "largest_move_of_a_slab_atom_Å": 0.37, "wavenumbers_cm-1": "112 147 219 292 408 511 759 997 1010 1022 1354 1391 1431 1440 2502 2926 2983 3010", "poses_and_their_eV_above_it_on_the_structures_mesh": [["C to 2 Si and 1 Ti; H to 1 Ti", 0.0], ["C to 1 Si and 1 Ti", 0.12], ["C to 1 Si and 1 Ti", 0.17], ["C to 2 Si and 1 Ti", 0.34]], "structure_Å": "C1 0.00 0.00 0.88; H2 -0.08 -1.13 1.00; C3 -0.41 0.56 2.25; H4 -0.33 1.65 2.27; H5 -1.46 0.30 2.47; H6 0.21 0.14 3.05; Ti(s) 0.05 -1.56 -0.97; Si(s) -1.05 0.73 -0.63; Si(s) 1.63 0.54 0.09"}, "run_times": ["a search for a fragment's poses with the learned potential PET-MAD (78 atoms): 192 s on 16 vCPUs (AMD EPYC).", "relaxations with a learned potential, and not DFT (78 atoms): 7 s on one shared H100.", "rev-vdW-DF2 relaxation of a slab, 5 runs (72 to 78 atoms): 25 to 130 s each on 16 vCPUs (AMD EPYC).", "rev-vdW-DF2 single point on a slab, with a search for lower electronic states, 3 runs (72 to 78 atoms): 15 to 297 s each on 16 vCPUs (AMD EPYC).", "r²SCAN+rVV10 single point on a slab, with a search for lower electronic states, 2 runs (72 to 78 atoms): 68 to 164 s each on 16 vCPUs (AMD EPYC).", "optB88-vdW single point on a slab, with a search for lower electronic states, 2 runs (72 to 78 atoms): 23 to 61 s each on 16 vCPUs (AMD EPYC).", "RPBE single point on a slab, with a search for lower electronic states, 2 runs (72 to 78 atoms): 31 to 50 s each on 16 vCPUs (AMD EPYC).", "rev-vdW-DF2 force constants of an adsorbate by finite differences in the DFT code (78 atoms): 492 s on 16 vCPUs (AMD EPYC)."]}